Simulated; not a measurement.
{"formula": "ZnS", "space_group": "F-43m", "property": "spin–orbit splittings at the band edges", "method": {"name": "r²SCAN with spin–orbit coupling", "program": "dft", "known_error": "In our tests on 11 semiconductors with no atom heavier than tellurium, r²SCAN's split-off energies were typically 5% under the measured ones (in Carrier and Wei, arXiv:cond-mat/0403409), while its gaps are usually too narrow, and its spin splittings have had only one test against measurement (Sakano et al., arXiv:1205.3005)."}, "notes": ["The bands, and so the gap, were made self-consistent with spin–orbit coupling, with no atom moved.", "The remaining notes are on the crystal's structure and ground state.", "The gap in r²SCAN is typically 20 to 30% too narrow, by our tests."], "structure": {"cell": {"a": 5.39}, "sites": [["Zn", "4a", 0, 0, 0], ["S", "4c", 0.25, 0.25, 0.25]], "relaxed_in": "r²SCAN", "starting_structure": "a measured one from the Crystallography Open Database"}, "values": {"r²SCAN_gap_without_the_coupling_eV": 2.7, "r²SCAN_gap_with_the_coupling_eV": 2.68, "valence_top_at": "Γ", "conduction_bottom_at": "Γ", "valence_split_off_energy_eV": 0.054, "valence_spin_splitting_meV": 0, "conduction_spin_splitting_meV": 0, "conduction_spin_splitting_coefficient_α_eV_Å": "under 0.05"}, "measured": ["The measured band gap is 3.85 eV, at 19 K, taken here to be of the form with space group F-43m (quoted by Cardona et al., arXiv:0911.5022, 2009).", "The measured spin–orbit splitting of the valence-band top is 0.067 eV (quoted by Cardona et al., arXiv:0911.5022, 2009).", "A measured gap includes the effects of vibrations and of spin–orbit coupling, which usually narrow it, and an optical one is lower again by the exciton's binding. Where the gap is indirect, a value that isn't said to be direct or indirect may be the lowest direct gap.", "Measured: band gap 3.8 eV (cubic, single crystal).", "Measured: band gap 3.67 eV (sphalerite).", "Measured: band gap 3.8 eV (zincblende, direct)."], "ground_state": {"method": "r²SCAN", "program": "dft", "energy_above_hull_meV_per_atom": 0, "magnetic_order": "none"}, "notes_on_the_results": {"notes": ["Without the coupling, the valence edge at Γ is a threefold level. With it, the edge there is fourfold, counting spins, and a twofold level lies 54 meV lower, which is the split-off energy.", "Without the coupling, the conduction edge isn't a threefold level that lies clear of the other bands, so it gets no split-off energy.", "Spins at the valence edge: the band's two branches lie within 1 meV of each other. At Γ the level is fourfold, or nearly, so no one Rashba coefficient describes it.", "Spins at the conduction edge: the band's two branches lie within 1 meV of each other. Near Γ they have no splitting that is linear in k, or one with a coefficient under 0.05 eV Å."]}, "run_times": {"this_property": ["r²SCAN+SOC single point with band energies (2 atoms, 6×6×6 k-mesh, with a search for the band edges): 10 s on 4 vCPUs (Intel Xeon)."]}}